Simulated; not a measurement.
{"material": "amorphous SiO₂/largely crystalline HfO₂ with an oxide layer of Gd, at 3.6×10¹⁴ cations/cm²", "family": "thinner and thicker dipole layers between amorphous silica and largely crystalline hafnia", "design": {"dopant": "Gd", "codopant": null, "share": 50, "cations": 4}, "added_cations_1e14_per_cm2": {"Gd": 3.63}, "method": "Learned potentials made this structure. NEP89 quenched the two films, and PET-MAD relaxed them, and then, with every mass set to 25 u, melted the middle of the stack at 5000 K, held it at 3200 K for 4.5 ps, cooled it to 1400 K in 9 ps and then to 100 K, and relaxed it. r²SCAN in VASP at 420 eV (PAW, Γ point, dipole correction) then relaxed it for up to 12 steps, towards 0.12 eV/Å. Atoms tagged 0 stayed where the potentials put them, and those tagged 2 moved as one body. A threshold shift is the vacuum step of a blank, which is the same stack with a layer of HfO₂, less this stack's. The learned potential is poor for open 4f shells, so it melted Y in place of Gd, and only the DFT relaxation tells the two apart. There Gd is trivalent, with its 4f electrons held in the core, so their levels are left out of the gap. Our DFT code has no PAW file of Eu, Gd or Yb with 4f in the core, so VASP calculated these cells. The undoped ones are our DFT code's. The blank's layer has as many cations as this one. What HSE06 adds to the blank is taken from a blank with eight. No cell was tested for whether bonds still join the silica to the hafnia.", "check_against_measurements": "At this dose the method failed its check. With La, Al and Y, mean shifts from the blank were 0.165 V off, where predicting no shift gives 0.166, though the three came out in the measured order. From the stack with no layer, which wasn't the check's zero, they were 0.05 V off. The measured values were interpolated or scaled from other doses, and the other elements and quantities are unchecked at this one. Measured with Gd alone, in other stacks: about −0.35 V from a cap of unknown dose, though +0.11 V without the gate's silicon overlayer (Caraveo-Frescas et al., Applied Physics Letters, 2012).", "limits": "There is no silicon channel, gate metal or fixed charge, and the layer was put at the interface by hand. The potentials have no explicit long-range electrostatics. PET-MAD's energies favour large dipoles more than r²SCAN's do, so it probably exaggerates differences between layers. The slab's free faces can set its gap. The melt's height is fixed by an assumed volume for each oxide, which the added thickness mostly repeats.", "note": "This is one small glass. Its step scatters from glass to glass by 0.6 to 1.2 V, depending on the layer, so only the mean of many is a prediction. A state's shares are of its weight inside VASP's PAW spheres, and another division would give other shares.", "zero_of_the_shifts": "The blank only adds HfO₂ to HfO₂, which should shift nothing, yet its vacuum step lies 0.21 ± 0.05 V from that of the stack with no layer, for an unknown cause. So the zero of these shifts is unsure by about that much, and those from the blank were mostly more negative than the measured ones.", "threshold_shift_of_all_cells_V": {"mean": -0.266, "standard_error": 0.08, "cells": 127, "mean_from_the_stack_with_no_layer": -0.051}, "r2SCAN": {"vacuum_step_hafnia_less_silica_eV": -0.966, "slab_gap_eV": 4.29, "highest_filled_state_shares": {"Si": 0.0, "O": 0.94, "Hf": 0.06, "Gd": 0.0}, "lowest_empty_state_shares": {"Si": 0.0, "O": 0.2, "Hf": 0.76, "Gd": 0.04}, "threshold_shift_V": -0.897, "largest_force_left_eV_per_angstrom": 0.101, "dopants": {"Gd": {"effective_coordination_number": 5.39, "oxygen_bond_angstrom": 2.293, "share_of_its_oxygens_on_Si": 0.41, "share_of_its_oxygens_on_Hf": 0.65}}, "Si_O_Si_bridges": 43, "oxygens_on_one_Si": 10, "O_O_bonds": 0}, "structure_from_the_learned_potentials": {"cell_angstrom": [10.5, 10.5, 28.0], "elements": "Si O Si O O O O O O Si O O O O Si Si O Si O Si O O O O Si O Si Si O O Si O O Si Si Si O O O Si O Si O O O Si Si Si Si O O O O O O O O O O O Si Si O O Si O O Si O O O O Hf O O O O O O O O O O O Hf Hf Hf O Hf O O O O O Hf Hf O O Hf O Hf O O O Hf O O O O Hf Hf O O Hf O O O O Hf Hf O O Hf Hf O O Hf O O Hf O O O Hf Hf O O O Hf O Hf O Hf O O O O Gd Gd O O Gd O Gd", "tags": "1110101011001010111000011000011000001001101011011110011011100010000111001111212221121112122211122121222212112221222121112112111221111221122122221111111111", "positions_angstrom": [[4.763, 9.9, 11.778], [10.47, 0.87, 10.434], [0.948, 8.427, 13.189], [9.895, 1.526, 6.343], [6.484, 3.918, 13.263], [2.95, 8.216, 5.621], [1.983, 8.29, 14.438], [3.954, 6.67, 9.045], [8.961, 3.79, 13.336], [10.408, 0.454, 12.0], [7.539, 0.433, 5.574], [5.524, 9.154, 5.546], [1.006, 9.796, 12.35], [8.316, 4.594, 7.986], [7.626, 9.757, 11.576], [4.426, 3.384, 8.868], [3.38, 2.872, 12.81], [7.207, 4.647, 9.223], [2.02, 2.404, 10.592], [0.412, 2.685, 6.886], [1.203, 8.597, 7.532], [1.874, 0.763, 8.51], [1.94, 2.366, 6.469], [7.012, 6.167, 9.824], [6.965, 6.733, 11.357], [10.326, 4.081, 6.321], [7.068, 9.426, 6.016], [8.041, 10.284, 8.615], [0.317, 2.795, 8.514], [4.941, 8.929, 10.447], [3.041, 3.417, 14.299], [9.375, 7.399, 7.566], [2.1, 6.208, 7.115], [9.219, 7.242, 5.948], [4.06, 9.236, 6.275], [2.875, 1.327, 7.32], [3.002, 5.09, 14.17], [3.12, 4.274, 8.54], [8.546, 5.795, 5.623], [7.779, 4.148, 12.269], [6.282, 10.276, 12.291], [1.636, 7.568, 6.342], [7.679, 8.167, 11.472], [5.764, 4.244, 8.515], [7.608, 3.792, 10.643], [3.447, 2.243, 11.341], [8.265, 1.59, 6.451], [3.965, 8.287, 9.303], [1.337, 7.474, 10.473], [4.527, 3.057, 10.448], [7.602, 10.368, 10.112], [0.289, 7.352, 5.416], [3.415, 0.221, 6.276], [5.621, 6.587, 12.2], [2.503, 8.512, 10.015], [9.588, 9.929, 8.28], [5.771, 9.871, 15.801], [3.923, 0.704, 11.34], [8.937, 10.284, 12.358], [7.849, 1.303, 8.03], [10.303, 8.498, 8.329], [2.657, 5.803, 8.589], [1.543, 6.038, 9.747], [7.112, 9.356, 7.648], [8.732, 4.411, 6.442], [4.313, 8.902, 7.826], [8.168, 8.371, 5.414], [1.016, 1.718, 9.526], [0.192, 1.651, 12.975], [10.454, 8.091, 9.892], [4.19, 2.051, 7.966], [7.878, 3.098, 5.95], [10.474, 1.888, 14.934], [1.668, 2.916, 14.896], [0.755, 4.901, 18.754], [5.768, 5.711, 16.525], [0.781, 4.286, 22.585], [2.31, 2.476, 17.618], [4.283, 4.286, 22.585], [0.782, 9.535, 22.585], [9.534, 1.877, 20.576], [2.849, 5.404, 16.943], [2.968, 8.265, 16.96], [7.782, 9.534, 22.584], [6.281, 10.087, 17.753], [7.36, 6.901, 16.778], [4.04, 9.202, 15.056], [4.284, 9.534, 22.585], [1.522, 9.752, 17.081], [6.033, 9.852, 20.765], [6.031, 1.879, 20.576], [9.534, 9.851, 20.764], [7.705, 7.556, 14.964], [7.505, 0.735, 18.933], [2.665, 4.166, 18.568], [2.532, 8.384, 22.156], [4.279, 7.094, 22.523], [4.263, 7.212, 15.218], [9.534, 3.135, 22.158], [8.479, 1.172, 14.776], [4.283, 5.72, 21.055], [7.785, 4.285, 22.586], [7.785, 7.093, 22.526], [4.284, 1.845, 22.532], [9.695, 8.45, 18.623], [2.532, 4.604, 20.767], [0.355, 8.11, 17.102], [9.585, 3.04, 16.323], [9.534, 4.599, 20.763], [6.033, 3.134, 22.158], [9.534, 8.384, 22.156], [5.919, 8.045, 17.869], [0.783, 7.093, 22.529], [4.284, 0.472, 21.06], [2.527, 7.13, 20.571], [4.12, 5.662, 19.038], [0.784, 1.844, 22.531], [6.304, 1.848, 16.877], [6.58, 2.644, 18.721], [2.079, 6.449, 15.475], [2.535, 1.882, 20.577], [3.054, 0.235, 16.008], [9.619, 4.672, 17.483], [2.533, 3.136, 22.16], [0.317, 5.663, 15.658], [8.262, 9.086, 17.353], [4.051, 1.825, 16.968], [6.034, 4.602, 20.767], [6.034, 7.128, 20.573], [4.373, 6.804, 17.478], [8.189, 5.149, 15.909], [0.621, 10.026, 18.816], [7.996, 3.97, 18.492], [7.784, 0.47, 21.058], [0.782, 5.721, 21.055], [0.237, 0.06, 15.734], [4.308, 3.046, 15.266], [7.783, 1.843, 22.527], [0.784, 0.472, 21.059], [4.609, 0.396, 18.483], [7.785, 5.719, 21.056], [9.536, 7.127, 20.573], [6.033, 8.385, 22.155], [2.534, 9.856, 20.768], [10.014, 8.127, 13.858], [4.08, 9.3, 13.093], [8.08, 5.796, 12.176], [9.23, 6.023, 14.177], [8.743, 9.563, 15.099], [4.647, 3.205, 18.421], [8.853, 6.573, 18.107], [5.208, 5.635, 14.06], [1.237, 7.247, 12.078], [7.46, 2.971, 15.236]]}, "structure_after_r2SCAN": {"cell_angstrom": [10.5, 10.5, 28.0], "elements": "Si O Si O O O O O O Si O O O O Si Si O Si O Si O O O O Si O Si Si O O Si O O Si Si Si O O O Si O Si O O O Si Si Si Si O O O O O O O O O O O Si Si O O Si O O Si O O O O Hf O O O O O O O O O O O Hf Hf Hf O Hf O O O O O Hf Hf O O Hf O Hf O O O Hf O O O O Hf Hf O O Hf O O O O Hf Hf O O Hf Hf O O Hf O O Hf O O O Hf Hf O O O Hf O Hf O Hf O O O O Gd Gd O O Gd O Gd", "tags": "1110101011001010111000011000011000001001101011011110011011100010000111001111212221121112122211122121222212112221222121112112111221111221122122221111111111", "positions_angstrom": [[4.737, 9.902, 11.745], [10.44, 0.811, 10.379], [0.968, 8.391, 13.167], [9.895, 1.526, 6.343], [6.407, 3.749, 13.113], [2.95, 8.216, 5.621], [1.979, 8.329, 14.442], [3.954, 6.67, 9.045], [8.913, 3.688, 13.189], [10.37, 0.377, 11.937], [7.539, 0.433, 5.574], [5.524, 9.154, 5.546], [0.984, 9.746, 12.303], [8.316, 4.594, 7.986], [7.571, 9.692, 11.546], [4.426, 3.384, 8.868], [3.319, 2.984, 12.762], [7.202, 4.638, 9.188], [1.983, 2.382, 10.591], [0.412, 2.685, 6.886], [1.203, 8.597, 7.532], [1.874, 0.763, 8.51], [1.94, 2.366, 6.469], [7.004, 6.156, 9.767], [6.859, 6.665, 11.308], [10.326, 4.081, 6.321], [7.068, 9.426, 6.016], [8.041, 10.284, 8.615], [0.317, 2.795, 8.514], [4.945, 8.975, 10.397], [2.854, 3.433, 14.261], [9.375, 7.399, 7.566], [2.1, 6.208, 7.115], [9.219, 7.242, 5.948], [4.06, 9.236, 6.275], [2.875, 1.327, 7.32], [2.732, 5.083, 14.141], [3.12, 4.274, 8.54], [8.546, 5.795, 5.623], [7.706, 4.039, 12.162], [6.256, 10.275, 12.268], [1.636, 7.568, 6.342], [7.56, 8.103, 11.478], [5.764, 4.244, 8.515], [7.585, 3.723, 10.54], [3.409, 2.262, 11.34], [8.265, 1.59, 6.451], [3.965, 8.286, 9.292], [1.35, 7.47, 10.467], [4.503, 3.052, 10.443], [7.577, 10.33, 10.1], [0.289, 7.352, 5.416], [3.415, 0.221, 6.276], [5.468, 6.48, 12.052], [2.506, 8.514, 10.0], [9.588, 9.929, 8.28], [5.886, 9.684, 15.618], [3.893, 0.726, 11.399], [8.925, 10.146, 12.302], [7.849, 1.303, 8.03], [10.303, 8.498, 8.329], [2.657, 5.803, 8.589], [1.539, 6.035, 9.735], [7.112, 9.356, 7.648], [8.732, 4.411, 6.442], [4.313, 8.902, 7.826], [8.168, 8.371, 5.414], [0.992, 1.698, 9.519], [0.113, 1.592, 12.89], [10.46, 8.086, 9.893], [4.19, 2.051, 7.966], [7.878, 3.098, 5.95], [10.375, 1.725, 14.851], [1.547, 2.764, 14.811], [0.79, 4.752, 18.568], [5.756, 5.529, 16.282], [0.84, 4.053, 22.297], [2.303, 2.339, 17.407], [4.342, 4.054, 22.297], [0.841, 9.303, 22.298], [9.593, 1.644, 20.288], [2.806, 5.336, 16.811], [3.044, 8.17, 16.846], [7.842, 9.302, 22.297], [6.3, 9.891, 17.595], [7.368, 6.699, 16.58], [4.105, 9.051, 14.943], [4.343, 9.302, 22.298], [1.551, 9.598, 16.815], [6.092, 9.62, 20.478], [6.09, 1.646, 20.288], [9.593, 9.619, 20.477], [7.667, 7.364, 14.782], [7.543, 0.573, 18.654], [2.699, 4.015, 18.347], [2.591, 8.152, 21.868], [4.338, 6.862, 22.235], [4.211, 7.08, 15.089], [9.593, 2.903, 21.87], [8.412, 1.082, 14.604], [4.342, 5.487, 20.767], [7.844, 4.053, 22.298], [7.844, 6.861, 22.238], [4.343, 1.612, 22.245], [9.774, 8.211, 18.385], [2.591, 4.371, 20.479], [0.514, 7.838, 16.877], [9.514, 2.858, 16.228], [9.593, 4.367, 20.475], [6.092, 2.902, 21.871], [9.593, 8.151, 21.869], [5.949, 7.858, 17.661], [0.842, 6.861, 22.242], [4.343, 0.24, 20.772], [2.586, 6.898, 20.284], [4.221, 5.436, 18.781], [0.843, 1.612, 22.244], [6.227, 1.718, 16.672], [6.57, 2.498, 18.501], [1.891, 6.499, 15.564], [2.594, 1.65, 20.29], [3.106, 0.101, 15.829], [9.643, 4.509, 17.315], [2.592, 2.904, 21.872], [0.257, 5.459, 15.64], [8.319, 8.86, 17.175], [4.042, 1.696, 16.78], [6.093, 4.37, 20.48], [6.093, 6.895, 20.286], [4.405, 6.637, 17.266], [8.199, 4.991, 15.756], [0.659, 9.82, 18.538], [7.933, 3.876, 18.302], [7.843, 0.237, 20.77], [0.841, 5.489, 20.768], [0.166, -0.114, 15.568], [4.173, 3.062, 15.178], [7.842, 1.611, 22.24], [0.843, 0.24, 20.771], [4.63, 0.202, 18.283], [7.844, 5.486, 20.768], [9.595, 6.895, 20.286], [6.092, 8.152, 21.868], [2.593, 9.623, 20.481], [10.046, 7.998, 13.812], [4.064, 9.185, 12.997], [7.933, 5.7, 12.124], [9.25, 5.863, 14.02], [8.592, 9.436, 14.901], [4.623, 3.001, 18.267], [8.905, 6.4, 17.875], [4.997, 5.426, 13.89], [1.311, 7.22, 12.067], [7.375, 2.895, 15.095]]}, "run_times": ["melt and quench of 2 cells with the learned potential PET-MAD, 64 runs (154 atoms): 1,945 to 4,539 s each on 4 vCPUs (AMD EPYC, Intel Xeon).", "r²SCAN relaxation in VASP, 128 runs (154 atoms): 628 to 22,147 s each on 16 vCPUs (AMD EPYC, Intel Xeon).", "HSE06 single point in VASP, 4 runs (154 atoms): 990 to 1,889 s each on 16 vCPUs (AMD EPYC)."]}